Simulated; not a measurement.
{"formula": "Na2CdGe2Se6", "space_group": "Cc", "property": "relaxed structure and ground state", "method": {"name": "PBE", "program": "dft", "in_general": "The crystal is relaxed with density functional theory in a plane-wave PAW code, using PBE, a GGA functional, with spin. DFT starts from a learned potential's guess (PET-MAD or PET-OMat) where that lies near the starting structure, and from the starting structure too where the guess goes far. A few collinear magnetic orders are tried wherever a moment survives, and the relaxation keeps the starting symmetry unless such an order lowers it. All this is at 0 K, for perfectly ordered crystals, without zero-point energy, spin–orbit coupling, a Hubbard U or long-range dispersion forces."}, "structure": {"cell": {"a": 7.771, "b": 13.466, "c": 12.389, "beta": 99.25}, "sites": [["Na", "4a", 0, 0.0118, 0], ["Na", "4a", 0.1009, 0.2958, 0.6402], ["Cd", "4a", 0.1602, 0.2489, 0.2945], ["Ge", "4a", 0.0373, 0.3607, 0.0176], ["Ge", "4a", 0.3555, 0.0215, 0.7663], ["Se", "4a", 0.0863, 0.056, 0.2745], ["Se", "4a", 0.1165, 0.4299, 0.8515], ["Se", "4a", 0.3012, 0.3444, 0.1394], ["Se", "4a", 0.3436, 0.1865, 0.822], ["Se", "4a", 0.3588, 0.2822, 0.4893], ["Se", "4a", 0.3867, 0.0055, 0.076]], "relaxed_in": "PBE", "starting_structure": "a measured one from the Crystallography Open Database", "before_relaxation": {"space_group": "Cc", "cell": {"a": 7.589, "b": 13.182, "c": 12.069, "beta": 98.83}, "sites": [["Na", "4a", 0, 0.0066, 0], ["Na", "4a", 0.1046, 0.2986, 0.6273], ["Cd", "4a", 0.1699, 0.2499, 0.2908], ["Ge", "4a", 0.0473, 0.3611, 0.0121], ["Ge", "4a", 0.3636, 0.0231, 0.764], ["Se", "4a", 0.0953, 0.0565, 0.2735], ["Se", "4a", 0.1267, 0.4323, 0.845], ["Se", "4a", 0.3107, 0.345, 0.1345], ["Se", "4a", 0.35, 0.1882, 0.82], ["Se", "4a", 0.3757, 0.2842, 0.4832], ["Se", "4a", 0.3901, 0.0022, 0.0713]]}}, "values": {"volume_Å3_per_atom": 29.08, "density_g_per_cm3": 4.04, "formation_energy_eV_per_atom": -0.612, "band_gap_eV": 1.4, "least_direct_gap_eV": 1.4, "magnetic_order": "none"}, "measured": ["Measured at an unlisted temperature: a = 7.589 Å, b = 13.182 Å, c = 12.069 Å and β = 98.83° (Li et al., Dalton Transactions, 2017; COD 7041836). The relaxed volume is 7.2% larger. In the measured cell, the relaxed fractional coordinates put every atom within 0.12 Å of its measured place."], "notes_on_the_results": {"notes": ["Relaxed Na₂CdGe₂Se₆: space group Cc, 22 atoms in the primitive cell, 29.08 Å³ per atom, 4.04 g/cm³", "Neighbours: Na1 has 6 Se at 2.98 to 3.42 Å. Na2 has 5 Se at 2.96 to 3.18 Å. Cd has 4 Se (1 at 2.66, 1 at 2.68 and 2 at 2.69 Å) [CdSe₄ tetrahedron, angles 98 to 120°]. Ge1 and Ge2 have 4 Se at 2.33 to 2.46 Å [GeSe₄ tetrahedron, angles 98 to 117°]. Se1 has 1 Ge at 2.35 Å, 1 Cd at 2.66 Å (Ge–Se–Cd 105°) and 2 Na at 3.11 and 3.41 Å. Se2 and Se6 have 2 Ge at 2.43 to 2.46 Å (105 to 107° apart) and 2 Na at 3.00 to 3.42 Å. Se3 has 1 Ge at 2.35 Å, 1 Cd at 2.69 Å and 2 Na at 3.00 and 3.36 Å. Se4 has 1 Ge at 2.33 Å, 1 Cd at 2.68 Å (Ge–Se–Cd 101°) and 1 Na at 3.07 Å. Se5 has 1 Ge at 2.37 Å, 1 Cd at 2.69 Å and 2 Na at 2.96 and 2.98 Å. The shortest Cd–Ge distance is 3.73 Å, Ge–Ge 3.87 Å and Na–Ge 3.97 Å.", "Formation energy: −0.612 eV per atom, from bcc Na (space group Im-3m), hcp Cd (space group P6_3/mmc), Ge (space group Fd-3m) and trigonal Se (space group P3_121).", "Magnetism: no moments survive from a start with parallel spins.", "Band gap (PBE): 1.40 eV, direct, at Γ."]}, "run_times": {"this_calculation": ["The learned potential PET-MAD, first guess at the structure, which DFT may not use (22 atoms): 14 s on 4 vCPUs (AMD EPYC).", "PBE single point (22 atoms, 18 k-points, spin-polarised): 44 s on 4 vCPUs (AMD EPYC).", "PBE single point (22 atoms, 75 k-points): 21 s on 16 vCPUs (AMD EPYC).", "PBE relaxation (22 atoms, 18 k-points, 9 steps): 27 s on 16 vCPUs (AMD EPYC).", "PBE single point with band energies (22 atoms, 18 k-points, bands at 62 k-points): 1.9 min on 16 vCPUs (Intel Xeon).", "PBE single point with band energies (22 atoms, 18 k-points, bands at 5 k-points): 28 s on 4 vCPUs (AMD EPYC).", "Together these used 49 vCPU-minutes."]}}